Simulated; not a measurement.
{"formula": "Na2CaPuF8", "space_group": "I-4m2", "property": "Bader charges", "method": {"name": "r²SCAN+U (U = 1 eV on Pu), with Bader's analysis of the density", "program": "our DFT code", "known_error": "In our tests on over 100 crystals, our DFT code's and VASP's mean charges of an element differed by 0.01 e in the median, and by about 0.3 e at most, in perchlorates, where our DFT code's match a calculation with all the electrons."}, "notes": ["A Bader charge is not an oxidation state: in a salt it's usually smaller, and in an alloy it also counts how the atoms share the space.", "Our own script averages the atoms' charges, and gives any maximum of the density on a bond between two like atoms of a non-metal or metalloid to those atoms.", "The values leave out spin–orbit coupling.", "The remaining notes are on the crystal's structure and ground state.", "r²SCAN+U can choose the wrong magnetic order, or give one to a crystal that really has none."], "caution": "The crystal's structure or ground state is in some doubt; see the notes after the results.", "values": {"mean_charges_e": {"Na": 0.91, "Ca": 1.7, "Pu": 2.79, "F": -0.79}, "mean_basin_volumes_Å3": {"Na": 8.0, "Ca": 11.4, "Pu": 15.2, "F": 14.7}}, "structure": {"cell": {"a": 5.443, "c": 10.847}, "sites": [["Na", "2a", 0, 0, 0], ["Na", "2c", 0, 0.5, 0.25], ["Ca", "2b", 0, 0, 0.5], ["Pu", "2d", 0, 0.5, 0.75], ["F", "16j", 0.2352, 0.2572, 0.6282]], "relaxed_in": "r²SCAN+U (U = 1 eV on Pu)", "starting_structure": "a calculated one from the Open Quantum Materials Database"}, "ground_state": {"method": "r²SCAN+U", "program": "our DFT code", "energy_above_hull_meV_per_atom": 0, "magnetic_order": "ferromagnetic", "kind_of_order_is_decided_in_this_method": false}, "notes_on_the_results": {"notes": ["The remaining notes are on the crystal's structure and ground state.", "The ground state's moments on plutonium are the spins alone, without the orbital moments that spin–orbit coupling brings. The real moments on plutonium, and their order, may be quite different, or they may vanish.", "The magnetic order is undecided, since the lowest states are too close to rank with confidence.", "The gap depends on the order: in r²SCAN+U and on the same k-points, another state, with opposed spins and no net moment, has a gap that is 0.08 eV wider.", "An order of the f orbitals shifts atoms by up to 0.02 Å, which is averaged out in the structure that is given."]}, "run_times": {"this_property": ["Our DFT code, r²SCAN+U single point with Bader charges (12 atoms, 256 k-points, spin-polarised): 39 s on 16 vCPUs (Intel Xeon)."]}}